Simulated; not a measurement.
{"series": "OH, at the dangling bond that H123 leaves in a stack of SiO₂ on Si(110), and in stacks of the same bonding, by the channel's share of Ge", "what_changes": "the channel's share of Ge", "about": "These values are gathered from the members' own records, and the series may have further members that aren't given here. A pair of members is compared in the methods that have both. The methods disagree on it if two put it in opposite orders, each by more than any stated margin, and it's otherwise too close to tell if one is within that margin. Signs are counted likewise. A percentage is null where the mean size is within the margin. Agreement between methods doesn't show that they're right.", "quantities": [{"quantity": "the binding energy against the free atoms or radicals, in eV, with the Fermi level at mid-gap in the material that each member names", "methods_and_checks": [{"for": ["0%: a dangling bond on Si, backed by two O and one Si, with Si"], "about": "Plane-wave PAW DFT, with waves that fade out about a cutoff of 510 eV and end at 561, the one k-point (¼, ¼, ¼) and 0.01 eV of Gaussian smearing. The meta-GGA r²SCAN and the screened hybrid HSE06 each relaxed all the atoms, at a fixed lattice. The learned potential PET-MAD proposed the forms. Each defect is in its lowest held charge, and a group such as OH is whole unless a note says otherwise. A layer's band edges are calculated apart, in the same functional on a k-mesh, and lined up by the potential at its inner atoms. They are the bulk material's, and lack a thin layer's confinement, though a monolayer's are those of the lone sheet. A crystal's have r²SCAN's shift from spin–orbit coupling, which nothing else has, and a glass's lie in the tails of its bands. Against 10 measured activation energies of H₂'s reaction with dangling bonds and of the H's loss, with zero-point terms, HSE06 was 0.35 eV off on average (16% of their size). That missed our marks, but beat predicting no change between like cases. The others' mean misses were: HISS 0.36 eV (17%), r²SCAN 0.39 eV (18%). At the Si and Ge of a channel, its barriers counted from H₂ in the gas were on average 0.33 eV too low (21%), and its energies to free an H atom 0.48 eV too high (18%). Some of the measured barriers count from H₂ dissolved in the oxide, which could move that first error by 0.1 eV (6%) either way. Those are all in Si, SiGe, SiC or SiO₂, and no other material's, passivant's or step's energy was checked. r²SCAN's anharmonic X–H stretches were on average 2.6% from 12 measured ones, some of them on free surfaces. That failed our check, as it did no better between like cases than predicting no change. Against 10 measured levels of dangling bonds at Si and SiC under SiO₂, HSE06 was 0.58 eV off on average (28% of the gap). That failed our check, as it did no better between like cases than predicting no change. On Si its +1/0 levels were on average 0.31 eV too low (28%), and its 0/−1 levels 0.13 eV too high (12%). On SiC those of a C adatom over a second-layer C, which may not be the measured centre, were 2.01 eV too high (62%). Against 46 measured levels of main-group defects in bulk crystals, placed in the middle of such stacks' channels, HSE06 gave a value for 43, and was 0.13 eV off on average (7% of the gap). That missed our marks, but beat predicting no change between like cases. Against 24 measured levels of transition metals placed likewise, HSE06 was 0.18 eV off on average (13% of the gap). That passed our check. Against 9 measured levels in insulators, which are less surely assigned, HSE06 gave a value for 7, and was 0.54 eV off on average (8% of the insulator's calculated gap), mostly too low. That missed our marks, but beat predicting no change between like cases. Against 36 measured valence offsets at insulators, HSE06 was 0.73 eV off on average (36% of their size), mostly too low. That missed our marks, but beat predicting no change between like cases. HSE06's isotropic hyperfine couplings were a median of 22% from 9 measured ones. That missed our marks, but beat predicting no change between like cases. For SiO₂ on Si(110), the HSE06 barrier for holes from Si into amorphous SiO₂, as a mean over its interfaces, is 0.91 eV (20%) under the median of 4 laboratories' measurements. For SiO₂ on Si(110), the HSE06 barrier for electrons from the valence edge of Si into amorphous SiO₂, as a mean over its interfaces, is 0.33 eV (8%) under the median of 2 laboratories' measurements."}, {"for": ["25%: a dangling bond on Si, backed by two O and one Si, with Si₀.₇₅Ge₀.₂₅"], "about": "Plane-wave PAW DFT, with waves that fade out about a cutoff of 510 eV and end at 561, the one k-point (¼, ¼, ¼) and 0.01 eV of Gaussian smearing. The meta-GGA r²SCAN and the screened hybrid HSE06 each relaxed all the atoms, at a fixed lattice. The learned potential PET-MAD proposed the forms. Each defect is in its lowest held charge, and a group such as OH is whole unless a note says otherwise. A layer's band edges are calculated apart, in the same functional on a k-mesh, and lined up by the potential at its inner atoms. They are the bulk material's, and lack a thin layer's confinement, though a monolayer's are those of the lone sheet. A crystal's have r²SCAN's shift from spin–orbit coupling, which nothing else has, and a glass's lie in the tails of its bands. Against 10 measured activation energies of H₂'s reaction with dangling bonds and of the H's loss, with zero-point terms, HSE06 was 0.35 eV off on average (16% of their size). That missed our marks, but beat predicting no change between like cases. The others' mean misses were: HISS 0.36 eV (17%), r²SCAN 0.39 eV (18%). At the Si and Ge of a channel, its barriers counted from H₂ in the gas were on average 0.33 eV too low (21%), and its energies to free an H atom 0.48 eV too high (18%). Some of the measured barriers count from H₂ dissolved in the oxide, which could move that first error by 0.1 eV (6%) either way. Those are all in Si, SiGe, SiC or SiO₂, and no other material's, passivant's or step's energy was checked. r²SCAN's anharmonic X–H stretches were on average 2.6% from 12 measured ones, some of them on free surfaces. That failed our check, as it did no better between like cases than predicting no change. Against 10 measured levels of dangling bonds at Si and SiC under SiO₂, HSE06 was 0.58 eV off on average (28% of the gap). That failed our check, as it did no better between like cases than predicting no change. On Si its +1/0 levels were on average 0.31 eV too low (28%), and its 0/−1 levels 0.13 eV too high (12%). On SiC those of a C adatom over a second-layer C, which may not be the measured centre, were 2.01 eV too high (62%). Against 46 measured levels of main-group defects in bulk crystals, placed in the middle of such stacks' channels, HSE06 gave a value for 43, and was 0.13 eV off on average (7% of the gap). That missed our marks, but beat predicting no change between like cases. Against 24 measured levels of transition metals placed likewise, HSE06 was 0.18 eV off on average (13% of the gap). That passed our check. Against 9 measured levels in insulators, which are less surely assigned, HSE06 gave a value for 7, and was 0.54 eV off on average (8% of the insulator's calculated gap), mostly too low. That missed our marks, but beat predicting no change between like cases. Against 36 measured valence offsets at insulators, HSE06 was 0.73 eV off on average (36% of their size), mostly too low. That missed our marks, but beat predicting no change between like cases. HSE06's isotropic hyperfine couplings were a median of 22% from 9 measured ones. That missed our marks, but beat predicting no change between like cases."}], "members": [{"member": "0%: a dangling bond on Si, backed by two O and one Si, with Si", "note": "At mid-gap HSE06 has the charge +1 when bare, and 0 with the passivant. The stack was built round an H atom at this site, so a larger passivant may have less room than one that was there as the insulator grew.", "HSE06": 5.33, "HISS": 5.45, "r²SCAN": 5.52}, {"member": "25%: a dangling bond on Si, backed by two O and one Si, with Si₀.₇₅Ge₀.₂₅", "note": "The stack was built round an H atom at this site, so a larger passivant may have less room than one that was there as the insulator grew.", "HSE06": 5.37, "HISS": 5.52, "r²SCAN": 5.5}], "agreement": {"margin": 0.05, "all methods": {"on_each_member's_sign": {"agree": 2, "disagree": 0}, "on_each_pair's_order": {"agree": 0, "disagree": 0, "too_close_to_tell": 1}}, "HISS against HSE06": {"on_each_member's_sign": {"agree": 2, "disagree": 0}, "on_each_pair's_order": {"agree": 0, "disagree": 0, "too_close_to_tell": 1}, "mean_difference": 0.135, "mean_absolute_difference_as_percent_of_the_mean_size": 2.5, "mean_absolute_difference_in_changes_between_members_as_percent_of_their_mean_size": null}, "r²SCAN against HSE06": {"on_each_member's_sign": {"agree": 2, "disagree": 0}, "on_each_pair's_order": {"agree": 0, "disagree": 0, "too_close_to_tell": 1}, "mean_difference": 0.16, "mean_absolute_difference_as_percent_of_the_mean_size": 3.0, "mean_absolute_difference_in_changes_between_members_as_percent_of_their_mean_size": null}}}, {"quantity": "the energy that passivation takes up, in eV, with atoms exchanged with their elements and the Fermi level at mid-gap in the material that each member names", "methods_and_checks": [{"for": ["0%: a dangling bond on Si, backed by two O and one Si, with Si"], "about": "Plane-wave PAW DFT, with waves that fade out about a cutoff of 510 eV and end at 561, the one k-point (¼, ¼, ¼) and 0.01 eV of Gaussian smearing. The meta-GGA r²SCAN and the screened hybrid HSE06 each relaxed all the atoms, at a fixed lattice. The learned potential PET-MAD proposed the forms. Each defect is in its lowest held charge, and a group such as OH is whole unless a note says otherwise. A layer's band edges are calculated apart, in the same functional on a k-mesh, and lined up by the potential at its inner atoms. They are the bulk material's, and lack a thin layer's confinement, though a monolayer's are those of the lone sheet. A crystal's have r²SCAN's shift from spin–orbit coupling, which nothing else has, and a glass's lie in the tails of its bands. Against 10 measured activation energies of H₂'s reaction with dangling bonds and of the H's loss, with zero-point terms, HSE06 was 0.35 eV off on average (16% of their size). That missed our marks, but beat predicting no change between like cases. The others' mean misses were: HISS 0.36 eV (17%), r²SCAN 0.39 eV (18%). At the Si and Ge of a channel, its barriers counted from H₂ in the gas were on average 0.33 eV too low (21%), and its energies to free an H atom 0.48 eV too high (18%). Some of the measured barriers count from H₂ dissolved in the oxide, which could move that first error by 0.1 eV (6%) either way. Those are all in Si, SiGe, SiC or SiO₂, and no other material's, passivant's or step's energy was checked. r²SCAN's anharmonic X–H stretches were on average 2.6% from 12 measured ones, some of them on free surfaces. That failed our check, as it did no better between like cases than predicting no change. Against 10 measured levels of dangling bonds at Si and SiC under SiO₂, HSE06 was 0.58 eV off on average (28% of the gap). That failed our check, as it did no better between like cases than predicting no change. On Si its +1/0 levels were on average 0.31 eV too low (28%), and its 0/−1 levels 0.13 eV too high (12%). On SiC those of a C adatom over a second-layer C, which may not be the measured centre, were 2.01 eV too high (62%). Against 46 measured levels of main-group defects in bulk crystals, placed in the middle of such stacks' channels, HSE06 gave a value for 43, and was 0.13 eV off on average (7% of the gap). That missed our marks, but beat predicting no change between like cases. Against 24 measured levels of transition metals placed likewise, HSE06 was 0.18 eV off on average (13% of the gap). That passed our check. Against 9 measured levels in insulators, which are less surely assigned, HSE06 gave a value for 7, and was 0.54 eV off on average (8% of the insulator's calculated gap), mostly too low. That missed our marks, but beat predicting no change between like cases. Against 36 measured valence offsets at insulators, HSE06 was 0.73 eV off on average (36% of their size), mostly too low. That missed our marks, but beat predicting no change between like cases. HSE06's isotropic hyperfine couplings were a median of 22% from 9 measured ones. That missed our marks, but beat predicting no change between like cases. For SiO₂ on Si(110), the HSE06 barrier for holes from Si into amorphous SiO₂, as a mean over its interfaces, is 0.91 eV (20%) under the median of 4 laboratories' measurements. For SiO₂ on Si(110), the HSE06 barrier for electrons from the valence edge of Si into amorphous SiO₂, as a mean over its interfaces, is 0.33 eV (8%) under the median of 2 laboratories' measurements."}, {"for": ["25%: a dangling bond on Si, backed by two O and one Si, with Si₀.₇₅Ge₀.₂₅"], "about": "Plane-wave PAW DFT, with waves that fade out about a cutoff of 510 eV and end at 561, the one k-point (¼, ¼, ¼) and 0.01 eV of Gaussian smearing. The meta-GGA r²SCAN and the screened hybrid HSE06 each relaxed all the atoms, at a fixed lattice. The learned potential PET-MAD proposed the forms. Each defect is in its lowest held charge, and a group such as OH is whole unless a note says otherwise. A layer's band edges are calculated apart, in the same functional on a k-mesh, and lined up by the potential at its inner atoms. They are the bulk material's, and lack a thin layer's confinement, though a monolayer's are those of the lone sheet. A crystal's have r²SCAN's shift from spin–orbit coupling, which nothing else has, and a glass's lie in the tails of its bands. Against 10 measured activation energies of H₂'s reaction with dangling bonds and of the H's loss, with zero-point terms, HSE06 was 0.35 eV off on average (16% of their size). That missed our marks, but beat predicting no change between like cases. The others' mean misses were: HISS 0.36 eV (17%), r²SCAN 0.39 eV (18%). At the Si and Ge of a channel, its barriers counted from H₂ in the gas were on average 0.33 eV too low (21%), and its energies to free an H atom 0.48 eV too high (18%). Some of the measured barriers count from H₂ dissolved in the oxide, which could move that first error by 0.1 eV (6%) either way. Those are all in Si, SiGe, SiC or SiO₂, and no other material's, passivant's or step's energy was checked. r²SCAN's anharmonic X–H stretches were on average 2.6% from 12 measured ones, some of them on free surfaces. That failed our check, as it did no better between like cases than predicting no change. Against 10 measured levels of dangling bonds at Si and SiC under SiO₂, HSE06 was 0.58 eV off on average (28% of the gap). That failed our check, as it did no better between like cases than predicting no change. On Si its +1/0 levels were on average 0.31 eV too low (28%), and its 0/−1 levels 0.13 eV too high (12%). On SiC those of a C adatom over a second-layer C, which may not be the measured centre, were 2.01 eV too high (62%). Against 46 measured levels of main-group defects in bulk crystals, placed in the middle of such stacks' channels, HSE06 gave a value for 43, and was 0.13 eV off on average (7% of the gap). That missed our marks, but beat predicting no change between like cases. Against 24 measured levels of transition metals placed likewise, HSE06 was 0.18 eV off on average (13% of the gap). That passed our check. Against 9 measured levels in insulators, which are less surely assigned, HSE06 gave a value for 7, and was 0.54 eV off on average (8% of the insulator's calculated gap), mostly too low. That missed our marks, but beat predicting no change between like cases. Against 36 measured valence offsets at insulators, HSE06 was 0.73 eV off on average (36% of their size), mostly too low. That missed our marks, but beat predicting no change between like cases. HSE06's isotropic hyperfine couplings were a median of 22% from 9 measured ones. That missed our marks, but beat predicting no change between like cases."}], "members": [{"member": "0%: a dangling bond on Si, backed by two O and one Si, with Si", "note": "At mid-gap HSE06 has the charge +1 when bare, and 0 with the passivant. The stack was built round an H atom at this site, so a larger passivant may have less room than one that was there as the insulator grew.", "HSE06": -4.94, "HISS": -5.23, "r²SCAN": -5.07}, {"member": "25%: a dangling bond on Si, backed by two O and one Si, with Si₀.₇₅Ge₀.₂₅", "note": "The stack was built round an H atom at this site, so a larger passivant may have less room than one that was there as the insulator grew.", "HSE06": -4.98, "HISS": -5.29, "r²SCAN": -5.05}], "agreement": {"margin": 0.05, "all methods": {"on_each_member's_sign": {"agree": 2, "disagree": 0}, "on_each_pair's_order": {"agree": 0, "disagree": 0, "too_close_to_tell": 1}}, "HISS against HSE06": {"on_each_member's_sign": {"agree": 2, "disagree": 0}, "on_each_pair's_order": {"agree": 0, "disagree": 0, "too_close_to_tell": 1}, "mean_difference": -0.3, "mean_absolute_difference_as_percent_of_the_mean_size": 6.0, "mean_absolute_difference_in_changes_between_members_as_percent_of_their_mean_size": null}, "r²SCAN against HSE06": {"on_each_member's_sign": {"agree": 2, "disagree": 0}, "on_each_pair's_order": {"agree": 0, "disagree": 0, "too_close_to_tell": 1}, "mean_difference": -0.1, "mean_absolute_difference_as_percent_of_the_mean_size": 2.0, "mean_absolute_difference_in_changes_between_members_as_percent_of_their_mean_size": null}}}]}